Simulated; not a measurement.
{"formula": "Ba6TeSe2S3", "space_group": "C2/m", "property": "phonon spectrum", "method": {"name": "harmonic phonons by finite displacements in r²SCAN+rVV10", "program": "The DFT code for the forces and phonopy 4.13 for the interpolation, with our own scripts for the force constants and sums", "known_error": "In our tests of r²SCAN on insulators without moments, the highest optical frequency at Γ, without any longitudinal shift, was typically 1.3% from the measured one (91 crystals) and the entropy at 298 K 1.2% (62), with nine in ten within about 6 and 4%, but one soft polar mode was 30% too low."}, "notes": ["The force constants are from frozen waves at 6 distinct wavevectors, on a superlattice that is at least 9 Å across.", "The LO–TO splitting is from Born charges and ε∞ found by perturbation theory with r²SCAN.", "The optical frequencies at Γ are without the shift of the longitudinal modes.", "On a superlattice under 10 Å across the displacements may be off by 5% or more, since it has few of the long waves on which they rest.", "The sums over the modes are given whether or not the crystal survives to each temperature, and leave out anharmonicity and thermal expansion.", "An instability between the calculated wavevectors could be missed, as could a weak one to a uniform strain.", "The Debye temperature is that of a Debye spectrum with the same mean frequency, and can lie far from the usual one, which rests on the sound waves.", "The dispersion's lines are in the reciprocal axes of the conventional cell, and run from Γ up to the wave that doubles the primitive cell. A point with * is interpolated, which is least sure for the lowest branches, and can make a real mode imaginary. At ζ = 0 the longitudinal modes have their shift for that direction. On a superlattice under 10 Å across, a low mode with * can be off by half or more, as one was in our test of HfVGe.", "Wavevectors q are in the reciprocal axes of the conventional cell.", "The values leave out spin–orbit coupling.", "The remaining notes are on the crystal's structure and ground state.", "The gap in r²SCAN+rVV10 is typically 20 to 30% too narrow, by our tests.", "With spin–orbit coupling a gap in r²SCAN+rVV10 is usually too narrow, so it needn't be nearer the real one than the gap without."], "values": {"has_imaginary_modes": false, "highest_frequency_cm-1": 235, "optical_frequencies_at_gamma_cm-1": [46, 46, 50, 51, 64, 65, 70, 70, 75, 84, 96, 105, 105, 107, 108, 108, 109, 113, 115, 118, 120, 120, 124, 131, 145, 147, 150, 173, 176, 177, 184, 196, 198], "highest_longitudinal_frequency_at_gamma_cm-1": 235, "frequencies_at_zone_boundary_cm-1": {"q = (1, 0, 0)": [29, 29, 29, 29, 55, 55, 63, 64, 68, 70, 70, 71, 80, 84, 89, 106, 107, 108, 109, 109, 113, 116, 118, 122, 127, 131, 132, 145, 147, 160, 177, 180, 187, 194, 204, 217], "q = (0, 0, 1/2)": [36, 37, 47, 47, 58, 63, 63, 65, 65, 68, 72, 74, 75, 86, 90, 101, 102, 107, 108, 109, 110, 114, 115, 119, 129, 131, 136, 145, 147, 162, 177, 178, 186, 199, 207, 223], "q = (1, 0, 1/2)": [49, 49, 51, 53, 55, 57, 61, 66, 67, 71, 75, 77, 84, 84, 87, 91, 95, 101, 107, 108, 109, 110, 115, 118, 128, 134, 145, 147, 150, 163, 167, 176, 178, 206, 206, 235], "q = (1/2, 1/2, 0)": [54, 55, 63, 64, 65, 69, 69, 70, 73, 79, 80, 85, 87, 90, 90, 106, 110, 110, 112, 113, 115, 116, 119, 122, 124, 126, 131, 150, 154, 154, 170, 171, 176, 190, 192, 208], "q = (1/2, 1/2, 1/2)": [56, 60, 61, 64, 68, 69, 70, 72, 78, 78, 79, 88, 91, 94, 101, 105, 105, 110, 111, 114, 114, 117, 117, 119, 121, 126, 132, 151, 153, 154, 170, 172, 176, 186, 190, 210]}, "dispersion_cm-1": {"(ζ, 0, 0)": {"ζ = 0": [0, 0, 0, 46, 46, 50, 51, 65, 65, 70, 70, 75, 84, 98, 105, 105, 107, 108, 108, 110, 113, 118, 118, 120, 123, 131, 131, 145, 147, 166, 173, 177, 181, 195, 196, 228], "ζ = 1/2*": [15, 15, 37, 40, 40, 54, 54, 62, 67, 70, 70, 76, 84, 91, 97, 105, 106, 107, 109, 112, 114, 116, 117, 123, 126, 128, 132, 145, 147, 162, 177, 178, 187, 192, 199, 224], "ζ = 1": [29, 29, 29, 29, 55, 55, 63, 64, 68, 70, 70, 71, 80, 84, 89, 106, 107, 108, 109, 109, 113, 116, 118, 122, 127, 131, 132, 145, 147, 160, 177, 180, 187, 194, 204, 217]}, "(0, ζ, 0)": {"ζ = 0": [0, 0, 0, 46, 46, 50, 51, 64, 65, 70, 70, 75, 84, 96, 105, 107, 107, 108, 109, 113, 115, 118, 119, 120, 120, 124, 131, 147, 150, 165, 173, 176, 184, 196, 198, 223], "ζ = 1/2*": [58, 58, 59, 64, 64, 69, 69, 71, 75, 76, 77, 85, 89, 89, 93, 107, 110, 111, 112, 113, 115, 117, 119, 121, 125, 127, 130, 150, 153, 154, 168, 173, 176, 190, 191, 208], "ζ = 1": [29, 29, 29, 29, 55, 55, 63, 64, 68, 70, 70, 71, 80, 84, 89, 106, 107, 108, 109, 109, 113, 116, 118, 122, 127, 131, 132, 145, 147, 160, 177, 180, 187, 194, 204, 217]}, "(0, 0, ζ)": {"ζ = 0": [0, 0, 0, 46, 46, 50, 51, 64, 65, 70, 70, 75, 84, 96, 105, 106, 107, 108, 108, 112, 113, 118, 118, 120, 124, 131, 132, 145, 147, 167, 173, 177, 180, 193, 196, 229], "ζ = 1/4*": [18, 26, 35, 51, 52, 54, 56, 61, 63, 69, 70, 78, 80, 91, 97, 104, 106, 108, 108, 108, 112, 115, 120, 121, 123, 129, 135, 145, 147, 163, 175, 177, 185, 198, 198, 227], "ζ = 1/2": [36, 37, 47, 47, 58, 63, 63, 65, 65, 68, 72, 74, 75, 86, 90, 101, 102, 107, 108, 109, 110, 114, 115, 119, 129, 131, 136, 145, 147, 162, 177, 178, 186, 199, 207, 223]}}, "density_of_states": {"bin_width_cm-1": 20, "percent_of_modes": [0, 2, 10, 20, 11, 23, 9, 7, 9, 6, 3, 1]}, "mean_frequency_cm-1": 111, "mean_frequency_by_element_cm-1": {"Ba": 87, "Te": 94, "Se": 108, "S": 169}, "debye_temperature_of_the_mean_frequency_K": 214, "widest_gap_cm-1": 0, "zero_point_energy_meV_per_atom": 20.7, "vibrational_free_energy_meV_per_atom": {"50 K": 20, "100 K": 13, "200 K": -14, "298 K": -54, "600 K": -218, "1000 K": -496}, "vibrational_entropy_J_per_K_mol_atoms": {"50 K": 6.9, "100 K": 18.2, "200 K": 33.5, "298 K": 43.0, "600 K": 60.2, "1000 K": 72.9}, "isochoric_heat_capacity_J_per_K_mol_atoms": {"50 K": 12.2, "100 K": 19.9, "200 K": 23.5, "298 K": 24.3, "600 K": 24.8, "1000 K": 24.9}, "isochoric_specific_heat_at_298_K_J_per_g_K": 0.241, "mean_on_site_force_constant_N_per_m": {"Ba": 68, "Te": 74, "Se": 57, "S": 56}, "rms_displacement_along_one_axis_at_298_K_Å": {"Ba": 0.103, "Te": 0.102, "Se": 0.107, "S": 0.108}, "rms_displacement_along_one_axis_at_0_K_Å": {"Ba": 0.04, "Te": 0.04, "Se": 0.047, "S": 0.058}, "rms_displacement_by_axis_at_298_K_Å": {"Ba": {"a": 0.104, "b": 0.102, "c": 0.103}, "Te": {"a": 0.103, "b": 0.103, "c": 0.1}, "Se": {"a": 0.107, "b": 0.106, "c": 0.107}, "S": {"a": 0.109, "b": 0.107, "c": 0.108}}}, "structure": {"cell": {"a": 20.253, "b": 4.64, "c": 9.302, "beta": 103.38}, "sites": [["Ba", "4i", 0.1656, 0, 0.5872], ["Ba", "4i", 0.1725, 0, 0.0817], ["Ba", "4i", 0.4982, 0, 0.266], ["Te", "2a", 0, 0, 0], ["Se", "4i", 0.3328, 0, 0.6653], ["S", "2c", 0, 0, 0.5], ["S", "4i", 0.3337, 0, 0.1686]], "relaxed_in": "r²SCAN+rVV10", "starting_structure": "a calculated one from the Alexandria database"}, "ground_state": {"method": "r²SCAN+rVV10", "program": "dft", "energy_above_hull_meV_per_atom": 21, "magnetic_order": "none"}, "notes_on_the_results": {"notes": ["The zone's boundary is listed only where a wave doubles the cell. The softest mode there has 74% of its kinetic energy on Ba and 19% on Se, and moves the atoms mostly along c.", "The spectrum has no gap wider than 6 cm⁻¹."]}, "run_times": {"this_property": ["r²SCAN+rVV10 single point, 106 runs: from 10 s (12 atoms, 80 k-points) to 39 s (24 atoms, 40 k-points) on 16 vCPUs (AMD EPYC), summing to 45 min.", "r²SCAN DFPT permittivity and Born charges with their ground state (12 atoms, 36 k-points, further k-points of its own for the field's response): 45 s on 16 vCPUs (AMD EPYC).", "phonopy, phonon spectrum and thermal properties from given force constants (12 atoms): 3 s on 4 vCPUs (AMD EPYC).", "phonopy, phonon density of states from given force constants (12 atoms): 2 s on 4 vCPUs (AMD EPYC).", "phonopy, phonon dispersion from given force constants (12 atoms): 2 s on 4 vCPUs (AMD EPYC).", "Together these used 12 vCPU-hours."]}}